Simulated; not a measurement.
{"formula": "Rb2Ag2SrBr6", "space_group": "C2/m", "property": "effective masses", "method": {"name": "r²SCAN+rVV10 without spin–orbit coupling or phonons, as the bare bands' conductivity masses, averaged over each edge's carriers at 300 K", "program": "The DFT code and BoltzTraP2 26.3.1", "known_error": "In our tests against HSE06 with spin–orbit coupling, r²SCAN's mean masses were 8% off for the electrons of 12 semiconductors and 13% off for the holes of nine, which were mostly too light."}, "notes": ["A carrier's mass is the harmonic mean over directions.", "The distance to the next band is the least at one k-point, among the states within 0.1 eV of the edge.", "Coordinates of k are in the reciprocal axes of the conventional cell.", "The remaining notes are on the crystal's structure and ground state.", "r²SCAN+rVV10 puts Cu's and Ag's filled d levels too high, so such a compound's gap is typically 1 to 2 eV too narrow, and can close."], "structure": {"cell": {"a": 14.615, "b": 7.857, "c": 7.72, "beta": 118.89}, "sites": [["Rb", "4i", 0.2434, 0, 0.6923], ["Ag", "4i", 0.4295, 0, 0.2965], ["Sr", "2a", 0, 0, 0], ["Br", "4i", 0.2291, 0, 0.1177], ["Br", "8j", 0.064, 0.2567, 0.3277]], "relaxed_in": "r²SCAN+rVV10", "starting_structure": "a calculated one from the Alexandria database"}, "values": {"electron_mass_mₑ": 0.41, "electron_masses_by_direction_mₑ": {"at 12° from a": 0.37, "along b": 0.38, "at 12° from the normal to the ab plane": 0.49}, "electron_density_of_states_mass_mₑ": 0.4, "effective_density_of_conduction_states_at_300_K_per_cm3": 6.4e+18, "conduction_bottom_at": "Γ", "distance_to_the_next_conduction_band_eV": 1.61, "hole_mass_mₑ": 1.4, "hole_masses_by_direction_mₑ": {"along b": 0.79, "at 2° from [10−1]": 1.5, "at 22° from the normal to the ab plane": 6.9}, "hole_density_of_states_mass_mₑ": 1.8, "effective_density_of_valence_states_at_300_K_per_cm3": 6e+19, "valence_top_at": "zone-boundary point k = (0, 0, 0.5)", "distance_to_the_next_valence_band_eV": 0.11}, "ground_state": {"method": "r²SCAN+rVV10", "program": "dft", "energy_above_hull_meV_per_atom": 80, "magnetic_order": "none"}, "run_times": {"this_property": ["r²SCAN+rVV10 single point with band energies, 6 runs (11 atoms, 3×3×3 k-mesh): from 12 s (bands at 60 k-points) to 23 s (bands at 254 k-points) on 16 vCPUs (Intel Xeon), summing to 1.8 min.", "BoltzTraP2, band interpolation and Boltzmann transport (11 atoms, 3 bands, 562 irreducible k-points): 17 s on 4 vCPUs (AMD EPYC).", "Together these used 29 vCPU-minutes."]}}